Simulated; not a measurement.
{"formula": "SnO2", "space_group": "P4_2/mnm", "property": "a dopant's or impurity's charge states, levels and formation energy", "of": {"defect": "interstitial Ru"}, "series": ["Guests between the atoms in SnO2 (P4_2/mnm)", "Ru between the atoms in different crystals"], "results": {"r²SCAN": {"method": {"name": "r²SCAN supercell at one k-point, searched from several starting structures in PBEsol, corrected for its size, and set against HSE06's band edges, with the energies of the states that are stable or nearly so from a larger supercell of 144 atoms", "program": "VASP 6.6.1 for the supercells and the alignment of the band edges, and our DFT code for the host's permittivities, gap in HSE06 and competing phases, with our own scripts for the search, the relaxations and the size correction", "known_error": "As it's run here, against 10 measured levels of interstitials (all in Si or Ge), this method was 0.08 eV off on average, or 7% of the gap (18% at worst), where guessing mid-gap is 27% off. Any that it didn't find in the gap (2) count as at its edge. That passed our mark. As it's run here, against 33 measured levels of 4d and 5d metals on a site (21 in Si or Ge), this method was 0.18 eV off on average, or 14% of the gap (35% at worst), and mostly too high, where guessing mid-gap is 26% off. Any that it didn't find in the gap (5) count as at its edge. That passed our mark. The tests of the method as it's run here weren't blind: the calculation, and our rules for which values count, were refined after results on those cases had been seen, though nothing was fitted to them. Formation energies were checked only for 8 interstitial 3d metals in Si, and were 0.43 eV (16%) from measured ones on average, and mostly too low.", "formation_energies": "They are VASP's, all lowered by 0.26 eV, which is our DFT code's difference from it on single points at a charge of +3, each with its own elements. That is because VASP's PAW files here are lighter."}, "values": {"host_band_gap_in_HSE06_eV": 2.85, "stable_charges": [4, 3, 2, 1], "further_charges_may_be_stable": true, "transition_levels": [{"charges": "+4/+3", "above_valence_band_eV": 0.92, "below_conduction_band_eV": 1.93}, {"charges": "+3/+2", "above_valence_band_eV": 1.76, "below_conduction_band_eV": 1.09}, {"charges": "+2/+1", "above_valence_band_eV": null, "below_conduction_band_eV": null}], "formation_energy_with_fermi_level_at_valence_band_top_eV": {"+5": -3.6, "+4": -3.74, "+3": -2.82, "+2": -1.07, "+1": null}, "formation_energy_with_fermi_level_in_mid_gap_eV": 1.45, "growth_for_these_energies": {"favours_the_defect": "most", "chemical_potentials_from_elements_at_0_K_eV": {"Ru": 0.0}, "in_equilibrium_with": ["elemental Ru"]}, "unpaired_electrons": {"+4": 2, "+3": 1, "+2": 0}, "capture_of_a_carrier": {"charge_before": 2, "captures": "hole", "zero_phonon_line_eV": 1.76, "relaxation_energy_eV": 0.84, "mean_phonon_energy_meV": 61, "huang_rhys_factor": 13.7, "classical_barrier_to_nonradiative_capture_eV": 0.25, "emission_peak_if_radiative_eV": 0.91, "emission_width_at_300_K_eV": 0.59}}, "bader_charges": {"method": "Bader's partition of r²SCAN's density in our DFT code, on VASP's structures and spins, in units of e. They are usually much smaller than formal charges.", "by_the_cell's_charge": {"+4": {"guest": 1.75, "nearest_neighbours": [{"element": "O", "count": 6, "mean_charge": -1.18, "in_the_perfect_crystal": -1.31}]}, "+3": {"guest": 1.39, "nearest_neighbours": [{"element": "O", "count": 6, "mean_charge": -1.22, "in_the_perfect_crystal": -1.31}]}, "+2": {"guest": 0.99, "nearest_neighbours": [{"element": "O", "count": 6, "mean_charge": -1.24, "in_the_perfect_crystal": -1.31}]}}}, "second_code": {"method": "Our DFT code repeated the stable states in r²SCAN as single points on VASP's structures and spins, with its own PAW files and its own energies of the elements. It then searched each for a lower electronic state, with the spin free and the atoms held. The structures, the band edges, any change in a larger supercell and any hydrogen-like estimate are taken from the first calculation, so those aren't checked.", "levels_above_valence_band": {"(+4/+3)": {"VASP_eV": 0.92, "dft_eV": 1.0, "difference_as_percent_of_the_gap": 2.8}, "(+3/+2)": {"VASP_eV": 1.76, "dft_eV": 1.85, "difference_as_percent_of_the_gap": 3.1}}, "formation_energy_from_the_elements_in_mid_gap": {"dft_eV": 1.45, "difference_as_percent": -15.2}, "search_by_charge": {"+4": "It found no state more than 0.05 eV lower.", "+3": "It found no state more than 0.05 eV lower.", "+2": "It found no state more than 0.05 eV lower."}}, "g0w0": {"method": "Our DFT code ran G₀W₀ from r²SCAN, without spin–orbit coupling, on the host's own cell, with a k-mesh of 5×3×3, and on the defect's closed shells, with the supercell's 72 sites and one k-point. A closed shell's quasiparticle gives the level with the atoms held, and our own code corrects that for the cell's size, taking its charge as a point. VASP's energy of the relaxation that follows is added where an electron leaves, and subtracted where one arrives. A level that takes several electrons at once is the mean of its steps. These levels weren't converged in the cell's size or checked against measurements, and a d or f level can depend strongly on the functional from which G₀W₀ starts.", "host's_gap_eV": 3.28, "levels": {"(+3/+2)": {"r²SCAN's_level_as_percent_of_HSE06's_gap": 62, "doubt": "Our DFT code warned of this quasiparticle, or it mixes several of r²SCAN's orbitals.", "G₀W₀'s_level_above_its_valence_band_eV": 2.09, "as_percent_of_its_gap": 64, "steps": [{"from_charge": 2, "to_charge": 3, "G₀W₀'s_level_with_the_atoms_held_eV": 1.23, "r²SCAN's_relaxation_energy_eV": 0.84, "change_in_a_larger_supercell_eV": 0.02}]}}}}, "HSE06": {"method": {"name": "HSE06 supercell at one k-point, with the atoms relaxed from where r²SCAN left them after a search in PBEsol, and corrected for its size, with r²SCAN's changes of energy in a larger supercell of 144 atoms", "program": "Our DFT code, after the semilocal runs in VASP 6.6.1, with our own scripts for the search, the relaxations and the size correction", "known_error": "As it's run here, against 9 measured levels of interstitials (all in Si or Ge), this method was 0.13 eV off on average, or 12% of the gap (28% at worst), where guessing mid-gap is 26% off. Any that it didn't find in the gap (2) count as at its edge. That missed our pass mark, since it lacked over a fifth of the levels. It gave no value for 1 more. As it's run here, against 33 measured levels of 4d and 5d metals on a site (21 in Si or Ge), this method was 0.12 eV off on average, or 10% of the gap (32% at worst), and mostly too high, where guessing mid-gap is 26% off. Any that it didn't find in the gap (6) count as at its edge. That passed our mark. The tests of the method as it's run here weren't blind: the calculation, and our rules for which values count, were refined after results on those cases had been seen, though nothing was fitted to them."}, "values": {"host_band_gap_eV": 2.86, "stable_charges": null, "transition_levels": [{"charges": "+4/+3", "above_valence_band_eV": 0.77, "below_conduction_band_eV": 2.1}, {"charges": "+3/+2", "above_valence_band_eV": 1.74, "below_conduction_band_eV": 1.13}, {"charges": "+2/+1", "above_valence_band_eV": null, "below_conduction_band_eV": null}, {"charges": "+1/0", "above_valence_band_eV": null, "below_conduction_band_eV": null}], "capture_of_a_carrier": {"charge_before": 2, "captures": "hole", "zero_phonon_line_eV": 1.74, "relaxation_energy_eV": 0.82, "mean_phonon_energy_meV": 69, "huang_rhys_factor": 11.9, "classical_barrier_to_nonradiative_capture_eV": 0.26, "emission_peak_if_radiative_eV": 0.92, "emission_width_at_300_K_eV": 0.6}}}, "DD-RSH-CAM": {"method": {"name": "DD-RSH-CAM supercell at one k-point, with the atoms relaxed from where r²SCAN left them after a search in PBEsol, and corrected for its size, with r²SCAN's changes of energy in a larger supercell of 144 atoms", "program": "Our DFT code, after the semilocal runs in VASP 6.6.1, with our own scripts for the search, the relaxations and the size correction", "known_error": "As it's run here, against 9 measured levels of interstitials (all in Si or Ge), this method was 0.23 eV off on average, or 20% of the gap (54% at worst), and mostly too high, where guessing mid-gap is 26% off. Any that it didn't find in the gap (2) count as at its edge. That missed our pass mark, since it lacked over a fifth of the levels. It gave no value for 1 more. As it's run here, against 31 measured levels of 4d and 5d metals on a site (21 in Si or Ge), this method was 0.17 eV off on average, or 13% of the gap (32% at worst), and mostly too high, where guessing mid-gap is 25% off. Any that it didn't find in the gap (6) count as at its edge. That passed our mark. It gave no value for 2 more. The tests of the method as it's run here weren't blind: the calculation, and our rules for which values count, were refined after results on those cases had been seen, though nothing was fitted to them."}, "values": {"host_band_gap_eV": 4.14, "stable_charges": null, "transition_levels": [{"charges": "+4/+3", "above_valence_band_eV": 1.61, "below_conduction_band_eV": 2.53}, {"charges": "+3/+2", "above_valence_band_eV": 2.78, "below_conduction_band_eV": 1.36}, {"charges": "+2/+1", "above_valence_band_eV": null, "below_conduction_band_eV": null}, {"charges": "+1/0", "above_valence_band_eV": null, "below_conduction_band_eV": null}], "capture_of_a_carrier": {"charge_before": 4, "captures": "electron", "zero_phonon_line_eV": 2.53, "relaxation_energy_eV": 0.86, "mean_phonon_energy_meV": 70, "huang_rhys_factor": 12.4, "classical_barrier_to_nonradiative_capture_eV": 0.81, "emission_peak_if_radiative_eV": 1.67, "emission_width_at_300_K_eV": 0.62}}}}, "formation_energy_from_the_elements_in_mid_gap": {"about": "The guest comes from its element at 0 K, and any atom that it replaces returns to its own, so no compound limits their chemical potentials. The Fermi level is in the middle of HSE06's gap, and each method has its own lowest charge there. The elements have r²SCAN's structures and magnetic orders in each method, but for weak moments and moves worth under 0.05 eV, and any change that r²SCAN found in a larger supercell is added in each. Unless it's noted otherwise, the r²SCAN and rev-vdW-DF2 values are VASP's, shifted by our DFT code's difference from it on single points in r²SCAN. The HSE06 value comes from the same code and supercells as its levels, with no dispersion forces. The rev-vdW-DF2 value comes from single points in VASP on r²SCAN's structures and spins, at each charge within 0.5 eV of the lowest in r²SCAN. HSE06's and rev-vdW-DF2's formation energies haven't been checked against measurements. The shift of VASP's values is 0.26 eV downwards.", "r²SCAN": {"program": "VASP, shifted towards our DFT code", "charge": 3, "energy_eV": 1.45}, "HSE06": {"no_value": "It isn't settled in this method."}, "rev-vdW-DF2": {"program": "VASP, shifted towards our DFT code", "charge": 3, "energy_eV": 1.6}, "agreement": {"on_the_sign": "they agree", "spread_eV": 0.15, "spread_as_percent_of_the_mean_size": 10}}, "explaining_quantities": {"about": "These are for the first supercell, and the charges that came out stable, except those whose energy is only an estimate. Each functional relaxes from the last one's structure, and stops once it's predicted to gain under 8 meV more (16 in r²SCAN, after its first step), so distances may be a few hundredths of an Å off its own minimum, or still the last one's. One k-point can split bonds that should be equal, by as much as 6% for a soft centre in a narrow gap, and so a splitting of that size doesn't show a real distortion. A guest's move off its site may be false too. Orbitals are Kohn–Sham ones at the supercell's one k-point, which misses the band edges, and count from that functional's own valence-band top with no correction for the cell's charge, so they aren't transition levels. The nearest atoms needn't all be bonded.", "host_band_edges_on_r²SCAN's_structure_with_the_mean_potentials_aligned": {"r²SCAN": {"valence_band_top_eV": 0.0, "conduction_band_bottom_eV": 1.8}, "HSE06": {"valence_band_top_eV": -0.92, "conduction_band_bottom_eV": 1.93}}, "host_static_permittivity_in_r²SCAN_principal_values": [9.6, 12.0, 12.0], "r²SCAN": {"moments_and_shares": "within VASP's atomic spheres", "by_charge": {"+4": {"nearest_atoms_Å": {"O": [1.96, 1.96, 2.02, 2.02, 2.03, 2.03]}, "largest_move_of_a_host_atom_Å": 0.38, "the_cell's_moment_μB": 2, "moment_on_the_guest_μB": 1.51, "highest_filled_orbital": {"eV": 0.2, "percent_on_the_guest": 70}, "lowest_empty_orbital": {"eV": 1.02, "percent_on_the_guest": 76}}, "+3": {"nearest_atoms_Å": {"O": [2.03, 2.03, 2.07, 2.07, 2.08, 2.08]}, "largest_move_of_a_host_atom_Å": 0.32, "the_cell's_moment_μB": 1, "moment_on_the_guest_μB": 0.83, "highest_filled_orbital": {"eV": 0.96, "percent_on_the_guest": 78}, "lowest_empty_orbital": {"eV": 1.65, "percent_on_the_guest": 80}}, "+2": {"nearest_atoms_Å": {"O": [2.05, 2.06, 2.16, 2.16, 2.16, 2.17]}, "largest_move_of_a_host_atom_Å": 0.35, "the_cell's_moment_μB": 0, "highest_filled_orbital": {"eV": 1.53, "percent_on_the_guest": 83}, "lowest_empty_orbital": {"eV": 2.57, "percent_on_the_guest": 4}}}}, "HSE06": {"moments_and_shares": "Hirshfeld's and Voronoi's, in our DFT code", "by_charge": {"+4": {"is_settled": false, "nearest_atoms_Å": {"O": [1.94, 1.94, 2.0, 2.0, 2.0, 2.01]}, "largest_move_of_a_host_atom_Å": 0.37, "the_cell's_moment_μB": 2, "moment_on_the_guest_μB": 1.49, "highest_filled_orbital": {"eV": 0.18, "percent_on_the_guest": 55}, "lowest_empty_orbital": {"eV": 2.53, "percent_on_the_guest": 64}}, "+3": {"is_settled": false, "nearest_atoms_Å": {"O": [2.0, 2.0, 2.06, 2.06, 2.06, 2.06]}, "largest_move_of_a_host_atom_Å": 0.32, "the_cell's_moment_μB": 1, "moment_on_the_guest_μB": 0.8, "highest_filled_orbital": {"eV": 0.99, "percent_on_the_guest": 65}, "lowest_empty_orbital": {"eV": 3.35, "percent_on_the_guest": 68}}, "+2": {"is_settled": false, "nearest_atoms_Å": {"O": [2.03, 2.04, 2.15, 2.15, 2.15, 2.15]}, "largest_move_of_a_host_atom_Å": 0.33, "the_cell's_moment_μB": 0, "highest_filled_orbital": {"eV": 1.69, "percent_on_the_guest": 71}, "lowest_empty_orbital": {"eV": 3.7, "percent_on_the_guest": 2}}}}, "DD-RSH-CAM": {"moments_and_shares": "Hirshfeld's and Voronoi's, in our DFT code", "by_charge": {"+6": {"is_settled": false, "nearest_atoms_Å": {"O": [1.87, 1.87, 1.94, 1.94, 1.97, 1.97]}, "largest_move_of_a_host_atom_Å": 0.45, "the_cell's_moment_μB": 4, "moment_on_the_guest_μB": 2.19, "highest_filled_orbital": {"eV": -0.28, "percent_on_the_guest": 0}, "lowest_empty_orbital": {"eV": 3.52, "percent_on_the_guest": 62}}, "+4": {"is_settled": false, "nearest_atoms_Å": {"O": [1.93, 1.93, 2.0, 2.0, 2.0, 2.0]}, "largest_move_of_a_host_atom_Å": 0.36, "the_cell's_moment_μB": 2, "moment_on_the_guest_μB": 1.59, "highest_filled_orbital": {"eV": 0.19, "percent_on_the_guest": 52}, "lowest_empty_orbital": {"eV": 4.27, "percent_on_the_guest": 66}}, "+3": {"is_settled": false, "nearest_atoms_Å": {"O": [1.95, 1.95, 2.08, 2.08, 2.09, 2.09]}, "largest_move_of_a_host_atom_Å": 0.31, "the_cell's_moment_μB": 1, "moment_on_the_guest_μB": 0.84, "highest_filled_orbital": {"eV": 0.96, "percent_on_the_guest": 59}, "lowest_empty_orbital": {"eV": 4.93, "percent_on_the_guest": 3}}, "+2": {"is_settled": false, "nearest_atoms_Å": {"O": [2.03, 2.03, 2.15, 2.15, 2.15, 2.15]}, "largest_move_of_a_host_atom_Å": 0.31, "the_cell's_moment_μB": 0, "highest_filled_orbital": {"eV": 1.69, "percent_on_the_guest": 70}, "lowest_empty_orbital": {"eV": 5.03, "percent_on_the_guest": 2}}}}}, "structure": {"host": {"relaxed_in": "r²SCAN", "relaxed_by": "our DFT code", "cell": {"a": 4.759, "c": 3.201}, "sites": [["Sn", "2a", 0, 0, 0], ["O", "4f", 0.3059, 0.3059, 0]], "starting_structure": "a measured one from the Crystallography Open Database"}, "defect_in_r²SCAN": {"supercell_vectors_Å": [[9.519, 0.0, 0.0], [0.0, 9.519, 0.0], [0.0, 0.0, 9.603]], "the_16_nearest_atoms_from_the_guest_by_charge_Å": {"+4": [["O", -1.09, 1.64, 0.0], ["O", 1.09, -1.63, 0.0], ["O", -1.26, -0.78, -1.38], ["O", 1.26, 0.78, 1.38], ["O", -1.26, -0.78, 1.39], ["O", 1.26, 0.78, -1.39], ["Sn", -2.74, 0.11, 0.0], ["Sn", 2.74, -0.11, 0.0], ["Sn", 0.03, 2.58, -1.65], ["Sn", -0.02, -2.57, 1.65], ["Sn", -0.02, -2.58, -1.65], ["Sn", 0.02, 2.58, 1.65], ["O", -0.98, -3.28, 0.0], ["O", 0.98, 3.28, 0.0], ["O", -0.91, 1.5, -3.14], ["O", 0.91, -1.49, -3.14]], "+3": [["O", -1.1, 1.7, 0.0], ["O", 1.1, -1.71, 0.0], ["O", -1.28, -0.8, 1.42], ["O", 1.27, 0.81, -1.42], ["O", -1.28, -0.8, -1.42], ["O", 1.28, 0.81, 1.42], ["Sn", 2.68, -0.11, 0.0], ["Sn", -2.68, 0.11, 0.0], ["Sn", -0.01, -2.55, -1.63], ["Sn", 0.0, 2.55, 1.63], ["Sn", -0.01, -2.55, 1.64], ["Sn", 0.0, 2.55, -1.64], ["O", 0.98, 3.3, 0.0], ["O", -0.99, -3.3, 0.0], ["O", 0.92, -1.5, -3.16], ["O", -0.93, 1.5, 3.16]], "+2": [["O", -1.11, 1.72, -0.01], ["O", 1.07, -1.76, 0.01], ["O", -1.33, -0.84, 1.48], ["O", -1.33, -0.84, -1.48], ["O", 1.3, 0.87, -1.5], ["O", 1.3, 0.86, 1.5], ["Sn", 2.6, -0.06, 0.0], ["Sn", -2.64, 0.06, 0.0], ["Sn", -0.03, -2.53, -1.62], ["Sn", -0.02, 2.53, 1.63], ["Sn", -0.03, -2.53, 1.63], ["Sn", -0.01, 2.54, -1.63], ["O", 0.96, 3.31, 0.0], ["O", -1.02, -3.31, 0.0], ["O", 0.91, -1.51, -3.16], ["O", 0.91, -1.51, 3.17]]}}}, "notes": {"on all the methods": ["Charges from +6 to 0 were calculated, in a supercell of 72 atoms whose images lie 9.5 Å apart. There, at one mean-value k-point, away from Γ, VASP relaxed 57 defect structures with PBEsol, and then, with r²SCAN, the best at each charge that the defect held. A relaxation stops, often at its first step in the second functional, once it is predicted to gain under 4 meV more in the first or 8 meV in the second (16 after its first step), and that gain is counted. One that runs out of steps may have up to 50 meV left. The size correction (after Kumagai and Oba) uses a static permittivity of 9.6 to 12.0 by axis. Of the structures in PBEsol, 24 began from random places, at charges of +5, +4, +3 and +2. Where PBEsol left other forms near the best there, the lowest few were relaxed in r²SCAN too. Last, three in PBEsol began from the best structure of a nearby charge. That stage found no clearly lower state that is counted.", "Only its likeliest places and some random ones were calculated, so a lower one may have been missed.", "A guest that takes a host atom's site, and leaves that atom between the others, can count as this defect too, but the search often misses such forms. The values aren't compared with those of the two as separate defects, which may cost less.", "Only the nearest neighbours are listed, so longer bonds may be left out.", "Every value leaves out spin–orbit coupling, which in r²SCAN hardly changes the host's gap.", "The host was relaxed with its symmetry kept. On a coarser k-mesh that both codes took, VASP's gap with the supercell's PAW files differs from our DFT code's in HSE06 by −0.016 eV (−0.5%), and in DD-RSH-CAM by −0.038 eV (−0.9%).", "DD-RSH-CAM's share of exact exchange comes from the electronic permittivity in r²SCAN, and wasn't made self-consistent. Fitted to the screening in the random-phase approximation on r²SCAN's bands, its inverse range is 1.46 Å⁻¹.", "The search can still miss a lower structure. In 91 settled defects of a random sample, twelve further random starting structures at each charge that they held lowered the least energy at some Fermi level by over 0.1 eV in 11, in r²SCAN's first supercell. The median of those falls was 0.4 eV (17% of the gap), and the largest 1.9 eV. Counting unstable charges too, 27 of 424 states fell by over 0.1 eV. This record's values include no such further random structures.", "To scale any error here, 0.1 eV is 3.5% of this crystal's gap in HSE06. The tests and other runs of ours that the methods' notes cite mostly used earlier builds of the programs."], "on r²SCAN": ["At a charge of +6, HSE06's search found another spin lower, by up to 0.61 eV. That may not have been run or counted in r²SCAN, so its energy there may be too high, and a level wrong or missing.", "Aligned by the mean electrostatic potential, HSE06's valence-band top lies 0.92 eV below r²SCAN's, and its conduction-band bottom 0.13 eV above r²SCAN's, whose gap is 1.80 eV with the supercell's settings. Unless it is said below, a deep level stays put while those edges move, so its depth changes by that edge's shift.", "With r²SCAN, VASP also relaxed the states that are stable or nearly so in a larger supercell, of 144 atoms whose images lie 13.5 Å apart, and corrected them likewise. That changed their energies by −0.03 eV at +4, +0.03 eV at +3 and +0.06 eV at +2. One more state was run in that cell, but at a charge of +5, not every run there finished and came to rest, so its energy is less sure. The results include those changes, while the structures and the relaxation that follows a capture are the first cell's. Any other charge takes the change of the nearest one that was repeated. Counting from the valence-band top, the first cell alone gave (+4/+3) at 0.86 eV; (+3/+2) at 1.74 eV; (+2/+1) not settled; (+1/0) not settled.", "The level (+2/+1) isn't settled: at a charge of +1, no sure result came of the search for a distortion that traps its electron. It isn't known whether the defect can turn negative.", "At a charge of +2, it has 6 O at 2.05 to 2.17 Å. At a charge of +3, with one unpaired electron and 85% of the atoms' spin on one Ru, it has 6 O at 2.03 to 2.08 Å. At a charge of +4, with two unpaired electrons and 79% of the atoms' spin on one Ru, it has 6 O at 1.96 to 2.03 Å.", "At a charge of +2 the defect can capture a hole from the valence-band top, which frees 1.76 eV. The atoms then move, by 1.7 amu^½ Å in mass-weighted distance, and give 0.84 eV to phonons, so the emission peaks at 0.91 eV. Of that relaxation, 0.31 eV is the correction for the cell's size, mostly for the ions' polarisation beyond it. The motion and its forces are only those within the cell. By the forces that set off that motion, the phonons' mean energy is 61 meV, and so the Huang–Rhys factor is 14. That makes the band 0.54 eV wide at half its height in the cold, and 0.59 eV at 300 K. The two states' parabolas cross 0.25 eV up, which is the classical barrier to capture without light. Any error in HSE06's gap passes into these energies. Stiff modes rule the phonons' mean energy, so the Huang–Rhys factor is a lower bound. This isn't the light of a transition within Ru's own d or f shells, which wasn't calculated. The hole is taken from its band's edge, though by this method it first traps itself in this crystal, by 0.19 eV, which would lower the zero-phonon line by as much. In our tests of an earlier version of this method in GaN, emission peaks were 0.15 to 0.9 eV too low, or 4 to 26% of its gap.", "Where Ru has a partly filled d or f shell, its levels are less sure, since r²SCAN misplaces such a shell.", "These further numbers aren't settled. By r²SCAN's own states, at +6, +5, +4, +3, +2, +1 and 0, (+1/0) lies 1.12 eV inside the conduction band, and (+2/+1) lies 1.28 eV inside the conduction band.", "Whether a charge more negative than +1 is stable isn't known, since that turns on an energy that this method can't give.", "These numbers aren't settled, and are only for information. With the Fermi level at the valence-band top, the formation energy came out at 1.69 eV or less at a charge of +1 and 4.51 eV or less at 0. A bound isn't a run's energy, but that of the next charge with a weakly bound carrier added.", "No formation energy is given at a charge of +6, where the spin that lay lowest in PBEsol had some of its charge in a band, so that the one that was kept may be an excited state.", "With the Fermi level less than 0.94 eV above the valence-band top its energy is below zero, so it would form until it had pushed the Fermi level back.", "At a charge of +5, where it isn't stable, the last carriers may be the band's own, which only so small a cell holds near the defect. The size correction reaches 5.6 eV in the first supercell, so the energy at a charge of +5, +4 and +3 is less sure. The level (+4/+3) lies inside r²SCAN's own valence band, and would leave the gap if it moved with that edge to HSE06's. HSE06 often makes so wide a gap too narrow, by a few tenths of an eV or, in the widest, by over 2 eV, so levels may lie further from one edge or both than is given, and one just inside the true gap may be missed. The edges' error also passes into the formation energies of charged states, and of those with a shallow or localised carrier.", "The chemical potentials rest on energies at 0 K in r²SCAN, by our DFT code, of the elements, the host and any competing phases, each relaxed within its symmetry and searched for lower magnetic states in small cells. Those phases were picked from lists of known and predicted crystals by earlier calculations and learned potentials' estimates, so one may have been missed. Unmeasured cells that seem to be only the host with a little of the guest weren't counted."], "on HSE06": ["Our DFT code then relaxed the perfect cell and nine of the defect's structures in HSE06, on the same lattice. The perfect cell's atoms hardly moved. The valence-band top and the gap of 2.86 eV are HSE06's by our DFT code for the crystal's own cell, whose atoms were relaxed likewise, but on a k-mesh and with its symmetry kept. That widened the gap by 0.01 eV.", "At each structure's end our DFT code searched for a lower electronic state, with the net spin free. The atoms were held in that search, so it can miss a state that is lower only once they have moved. At a charge of +6 the state that counts is that search's, with two unpaired electrons, and lies 0.61 eV below the state with no net spin from which the search began, which is part of its gain on relaxing. At a charge of 0 it found a state 0.11 eV lower, with a net moment of 2.0 μB, which isn't counted, since a carrier is in a band or a wide orbital there, which gains too much by exchange with itself in so small a cell.", "With r²SCAN, VASP also relaxed the states that are stable or nearly so in a larger supercell, of 144 atoms whose images lie 13.5 Å apart, and corrected them likewise. That changed their energies by −0.03 eV at +4, +0.03 eV at +3 and +0.06 eV at +2. One more state was run in that cell, but at a charge of +5, not every run there finished and came to rest, so its energy is less sure. HSE06 wasn't run in that cell, and its energies at those charges are given the same changes. Any other charge takes the change of the nearest one that was repeated.", "As the Fermi level rises through the gap, the defect's charge seems to go from +4 to +3, then +2, then +1, then 0. (+4/+3) lies 0.77 eV above the valence-band top and 2.10 eV below the conduction-band bottom. (+3/+2) lies 1.74 eV above the valence-band top and 1.13 eV below the conduction-band bottom. (+2/+1) isn't settled: at a charge of +1, no sure result came of the search for a distortion that traps its electron. (+1/0) isn't settled: at a charge of +1, no sure result came of the search for a distortion that traps its electron. It isn't known whether the defect can turn negative.", "Counting from the valence-band top, the study from r²SCAN's energies, in HSE06's gap of 2.85 eV on r²SCAN's structure, has (+4/+3) at 0.92 eV; (+3/+2) at 1.76 eV; (+2/+1) not settled; (+1/0) not settled. Not all of that study's levels are settled.", "At a charge of +2, it has 6 O at 2.03 to 2.15 Å. At a charge of +3, with one unpaired electron and 81% of the atoms' spin on one Ru, it has 6 O at 2.00 to 2.06 Å. At a charge of +4, with two unpaired electrons and 75% of the atoms' spin on one Ru, it has 6 O at 1.94 to 2.01 Å.", "The defect's own relaxation in HSE06 gained 0.96 eV at +6, 0.08 eV at +5, 0.06 eV at +4, 0.05 eV at +3, 0.03 eV at +2, 0.02 eV at +1 and 0.12 eV at 0.", "At a charge of +2 the defect can capture a hole from the valence-band top, which frees 1.74 eV. The atoms then move, by 1.6 amu^½ Å in mass-weighted distance, and give 0.82 eV to phonons, so the emission peaks at 0.92 eV. Of that relaxation, 0.33 eV is the correction for the cell's size, mostly for the ions' polarisation beyond it. The motion and its forces are only those within the cell. By the forces that set off that motion, the phonons' mean energy is 69 meV, and so the Huang–Rhys factor is 12. That makes the band 0.56 eV wide at half its height in the cold, and 0.60 eV at 300 K. The two states' parabolas cross 0.26 eV up, which is the classical barrier to capture without light. Any error in HSE06's gap passes into these energies. Stiff modes rule the phonons' mean energy, so the Huang–Rhys factor is a lower bound. This isn't the light of a transition within Ru's own d or f shells, which wasn't calculated. This hybrid's light, as it's calculated here, wasn't checked against measurement.", "Where Ru has a partly filled d or f shell, its levels are less sure, since its starting structures and spins come from semilocal functionals, and a hybrid too can misplace such a shell.", "These further numbers aren't settled. Another state at a charge of +1 isn't counted, since some of the charge is in a band. If it is counted, then by HSE06's own states, at +6, +5, +4, +3, +2, +1 and 0, (+2/+1) lies 0.34 eV inside the conduction band, and (+1/0) lies 2.08 eV inside the conduction band. The energy of so spread an electron depends on the cell. At its one k-point, the perfect crystal's lowest empty level lies 1.00 eV above the conduction-band bottom, and the electron gains up to 0.15 eV by exchange with itself.", "HSE06 often makes so wide a gap too narrow, by a few tenths of an eV or, in the widest, by over 2 eV, so levels may lie further from one edge or both than is given, and one just inside the true gap may be missed."], "on DD-RSH-CAM": ["Our DFT code then relaxed the perfect cell and nine of the defect's structures in DD-RSH-CAM, on the same lattice. The perfect cell's atoms moved by up to 0.01 Å, which gained 0.02 eV, and the defect's structures were given the same moves beforehand. The valence-band top and the gap of 4.14 eV are DD-RSH-CAM's by our DFT code for the crystal's own cell, whose atoms were relaxed likewise, but on a k-mesh and with its symmetry kept. That widened the gap by 0.02 eV. DD-RSH-CAM's share of exact exchange falls from 100% at short range to 24% at long range, which is the inverse of the crystal's electronic permittivity, and is half way between at 0.3 Å.", "At a charge of +6 the last holes include some on the host's atoms, up to 7.0 Å from the guest. Their level of 0.52 eV is hardly deeper, if at all, than that of a hole in the perfect crystal, which we estimate at 1.19 eV. So that charge isn't counted. Whether a charge more positive than +4 is stable isn't known.", "At each structure's end our DFT code searched for a lower electronic state, with the net spin free. The atoms were held in that search, so it can miss a state that is lower only once they have moved. At a charge of 0 it found a state 0.03 eV lower, with a net moment of 2.0 μB, which isn't counted, since a carrier is in a band or a wide orbital there, which gains too much by exchange with itself in so small a cell.", "With r²SCAN, VASP also relaxed the states that are stable or nearly so in a larger supercell, of 144 atoms whose images lie 13.5 Å apart, and corrected them likewise. That changed their energies by −0.03 eV at +4, +0.03 eV at +3 and +0.06 eV at +2. One more state was run in that cell, but at a charge of +5, not every run there finished and came to rest, so its energy is less sure. DD-RSH-CAM wasn't run in that cell, and its energies at those charges are given the same changes. Any other charge takes the change of the nearest one that was repeated.", "As the Fermi level rises through the gap, the defect's charge seems to go from +6 to +4, then +3, then +2, then +1, then 0. (+6/+4) isn't settled, and came out 0.52 eV above the valence-band top and 3.62 eV below the conduction-band bottom. It takes more than one electron at once (negative U), and there the charge +5 lies 0.11 eV higher. (+4/+3) lies 1.61 eV above the valence-band top and 2.53 eV below the conduction-band bottom. (+3/+2) lies 2.78 eV above the valence-band top and 1.36 eV below the conduction-band bottom. (+2/+1) isn't settled: at a charge of +1, no sure result came of the search for a distortion that traps its electron. (+1/0) isn't settled: at a charge of +1, no sure result came of the search for a distortion that traps its electron. It isn't known whether the defect can turn negative.", "Counting from the valence-band top, the study from r²SCAN's energies, in HSE06's gap of 2.9 eV, has (+4/+3) at 0.92 eV; (+3/+2) at 1.76 eV; (+2/+1) not settled; (+1/0) not settled. That puts (+4/+3) 1.93 eV and (+3/+2) 1.09 eV below HSE06's conduction-band bottom. Not all of that study's levels are settled.", "At a charge of +2, it has 6 O at 2.03 to 2.15 Å. At a charge of +3, with one unpaired electron and 84% of the atoms' spin on one Ru, it has 6 O at 1.95 to 2.09 Å. At a charge of +4, with two unpaired electrons and 79% of the atoms' spin on one Ru, it has 6 O at 1.93 to 2.00 Å. At a charge of +6, with four unpaired electrons and 77% of the atoms' spin on one Ru and one O, it has 6 O at 1.87 to 1.97 Å.", "The defect's own relaxation in DD-RSH-CAM gained 0.98 eV at +6, 0.24 eV at +5, 0.20 eV at +4, 0.24 eV at +3, 0.10 eV at +2, 0.08 eV at +1 and 0.34 eV at 0.", "At a charge of +4 the defect can capture an electron from the conduction-band bottom, which frees 2.53 eV. The atoms then move, by 1.6 amu^½ Å in mass-weighted distance, and give 0.86 eV to phonons, so the emission peaks at 1.67 eV. Of that relaxation, 0.28 eV is the correction for the cell's size, mostly for the ions' polarisation beyond it. The motion and its forces are only those within the cell. By the forces that set off that motion, the phonons' mean energy is 70 meV, and so the Huang–Rhys factor is 12. That makes the band 0.58 eV wide at half its height in the cold, and 0.62 eV at 300 K. The two states' parabolas cross 0.81 eV up, which is the classical barrier to capture without light. Any error in DD-RSH-CAM's gap passes into these energies. Stiff modes rule the phonons' mean energy, so the Huang–Rhys factor is a lower bound. This isn't the light of a transition within Ru's own d or f shells, which wasn't calculated. This hybrid's light, as it's calculated here, wasn't checked against measurement.", "Where Ru has a partly filled d or f shell, its levels are less sure, since its starting structures and spins come from semilocal functionals, and a hybrid too can misplace such a shell. At a charge of +6 the correction for the cell's size is 5.2 eV. It takes the charge as a point, and hasn't been tested here at so high a charge, so what rests on that state is less sure than usual.", "These further numbers aren't settled. Another state at a charge of +1 isn't counted, since some of the charge is in a band. If it is counted, then by DD-RSH-CAM's own states, at +6, +5, +4, +3, +2, +1 and 0, (+2/+1) lies 0.07 eV inside the conduction band, and (+1/0) lies 1.64 eV inside the conduction band. The energy of so spread an electron depends on the cell. At its one k-point, the perfect crystal's lowest empty level lies 1.07 eV above the conduction-band bottom, and the electron gains up to 0.45 eV by exchange with itself.", "In our tests on oxides of Zn, Cd or main-group metals, DD-RSH-CAM's gap was usually wider than the measured one, in nine of them by 0.7 eV on average. So this gap may be too wide, and levels may lie nearer one edge or both than is given.", "The search can miss holes that are trapped on separate anions, and the hybrid was given a further start for them only where its notes say so, on one choice of atoms. So a state with several holes may lie lower than any here, by some tenths of an eV or more, which would move or add levels on the valence band's side.", "No charge more positive than +6 was calculated, though it may reach one, so a level may be missing, and the formation energy too high."]}, "run_times": ["HSE06 single point, with a search for lower states, in our DFT code, 2 runs (72 to 73 atoms): 282 to 856 s each on 8 vCPUs (AMD EPYC).", "HSE06 relaxation, with a search for lower states, in our DFT code, 10 runs (72 to 73 atoms): 135 to 2,032 s each on 8 vCPUs (AMD EPYC).", "HSE06 band edges of the host in our DFT code (6 atoms): 7 s on 16 vCPUs (AMD EPYC).", "HSE06 relaxation of the host's own cell in our DFT code (6 atoms): 16 s on 8 vCPUs (AMD EPYC).", "HSE06 band edges of the host in our DFT code (6 atoms): 15 s on 8 vCPUs (AMD EPYC).", "DD-RSH-CAM single point, with a search for lower states, in our DFT code, 2 runs (72 to 73 atoms): 334 to 3,098 s each on 8 vCPUs (AMD EPYC, Intel Xeon).", "DD-RSH-CAM relaxation, with a search for lower states, in our DFT code, 10 runs (72 to 73 atoms): 217 to 3,387 s each on 8 vCPUs (AMD EPYC).", "DD-RSH-CAM band edges of the host in our DFT code (6 atoms): 11 s on 16 vCPUs (AMD EPYC).", "DD-RSH-CAM relaxation of the host's own cell in our DFT code (6 atoms): 16 s on 8 vCPUs (AMD EPYC).", "DD-RSH-CAM band edges of the host in our DFT code (6 atoms): 15 s on 8 vCPUs (AMD EPYC).", "HSE06 single point of a reference in our DFT code (2 atoms): 45 s on 8 vCPUs (AMD EPYC).", "r²SCAN single point, with a search for lower states, in our DFT code, 4 runs (72 to 73 atoms): 32 to 332 s each on 8 vCPUs (AMD EPYC, Intel Xeon).", "r²SCAN single point of a reference in our DFT code (2 atoms): 10 s on 8 vCPUs (AMD EPYC).", "G₀W₀ of the host in our DFT code (6 atoms): 6 s on 16 vCPUs (AMD EPYC).", "G₀W₀ of a doped supercell in our DFT code (73 atoms): 277 s on 16 vCPUs (Intel Xeon)."]}